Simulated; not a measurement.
{"material": "amorphous La₅₁Nb₄₉ oxide", "nominal_atomic_percent": {"La": 17.06, "Nb": 16.39, "O": 66.56}, "how_its_cells_were_made": "The learned potential PET-MAD-S 1.6 cooled 6 melts of about 102 atoms (starting temperature 3600 to 4300 K) at 80 to 94 K/ps, with its pressure corrected to DFT's, to 45% of their starting temperature, and then to 300 K in a few ps. VASP, in r²SCAN+rVV10 without spin, then relaxed each glass's atoms and volume at 0 K. Springs kept the hot anions from pairing. So fast a quench leaves more disorder than a real glass has, and the composition may really crystallise or unmix.", "cell": "Number 4 of 6. One cell's values scatter about the glass's.", "atoms_in_the_cell": {"La": 17, "Nb": 17, "O": 68}, "structure": {"method": "A learned potential's quench, last relaxed in r²SCAN+rVV10 by our DFT code.", "cubic_cell_side_angstrom": 11.438, "positions_angstrom": {"La": [[10.3, 4.05, 1.39], [2.12, 9.33, 9.63], [9.18, 0.12, 7.7], [9.93, 11.31, 4.05], [10.8, 4.11, 8.12], [1.56, 0.35, 6.25], [10.93, 8.29, 6.5], [2.38, 6.03, 3.96], [6.75, 1.06, 2.15], [1.49, 11.25, 1.49], [6.18, 7.0, 4.96], [4.82, 6.37, 9.4], [6.51, 10.03, 9.59], [4.66, 9.01, 1.44], [5.94, 2.78, 7.91], [2.76, 3.57, 0.44], [4.68, 3.22, 4.42]], "Nb": [[8.11, 7.08, 8.02], [7.6, 7.24, 1.09], [0.96, 1.3, 9.66], [10.13, 8.21, 10.35], [6.22, 10.76, 5.63], [9.7, 11.4, 0.14], [8.5, 2.65, 10.22], [3.61, 8.94, 6.54], [9.99, 5.67, 4.46], [1.93, 7.1, 0.75], [1.36, 2.85, 3.58], [10.7, 8.28, 2.34], [2.6, 3.79, 7.2], [3.77, 11.18, 3.83], [6.27, 3.98, 0.67], [4.53, 0.58, 11.03], [8.6, 2.93, 4.95]], "O": [[4.71, 5.47, 4.53], [6.79, 6.03, 7.2], [2.32, 9.17, 0.65], [9.78, 4.0, 10.36], [1.2, 3.09, 10.16], [2.63, 1.06, 11.13], [6.29, 8.01, 0.05], [4.05, 2.48, 6.64], [4.06, 4.43, 8.37], [5.01, 2.26, 0.46], [0.34, 1.45, 4.39], [9.94, 6.46, 2.54], [8.55, 1.71, 3.49], [1.01, 7.71, 2.59], [9.24, 9.87, 10.24], [5.71, 9.03, 6.3], [9.88, 4.2, 5.81], [4.8, 4.98, 0.03], [6.06, 3.49, 2.44], [10.87, 10.2, 1.7], [11.31, 8.47, 8.96], [2.09, 10.43, 3.83], [10.85, 10.68, 6.27], [8.61, 11.21, 1.59], [1.99, 0.11, 8.63], [10.29, 8.89, 4.01], [8.36, 2.59, 8.34], [1.4, 5.14, 7.66], [8.82, 6.96, 10.04], [4.25, 10.11, 10.46], [0.26, 11.22, 10.8], [3.88, 10.82, 5.93], [8.34, 0.65, 10.21], [5.59, 0.76, 4.4], [0.98, 2.32, 1.8], [7.83, 2.68, 0.69], [6.62, 7.86, 9.04], [2.91, 3.85, 2.77], [2.93, 1.51, 4.12], [6.78, 3.63, 10.1], [10.72, 1.47, 8.87], [1.36, 2.43, 7.62], [3.92, 11.39, 1.91], [0.19, 4.32, 3.49], [3.42, 6.96, 1.88], [5.05, 9.72, 3.73], [8.66, 8.79, 7.46], [8.72, 6.76, 5.17], [6.9, 3.2, 5.62], [2.28, 3.95, 5.3], [6.73, 0.08, 7.27], [9.12, 8.35, 0.95], [7.66, 5.38, 0.84], [9.8, 6.26, 7.76], [5.26, 0.98, 9.43], [10.15, 1.74, 0.29], [3.51, 7.6, 5.36], [1.8, 9.33, 6.91], [0.03, 7.79, 0.18], [7.82, 10.47, 4.87], [6.07, 11.07, 0.38], [3.92, 8.34, 8.28], [0.14, 6.5, 5.07], [1.17, 5.37, 0.89], [2.76, 7.04, 10.49], [9.36, 1.51, 5.91], [8.97, 4.24, 3.46], [6.75, 7.57, 2.65]]}}, "density": {"method": "The volume that VASP's r²SCAN+rVV10 gave after the learned potential's quench.", "known_error": "It was 4% from the measured density (root mean square) in 45 oxide glasses and dense films.", "g_per_cm3": 5.58}, "thermal_conductivity": {"method": "Calculated by the harmonic theory of Allen and Feldman, in r²SCAN+rVV10 without spin, by our plane-wave PAW DFT code. That relaxed the cell's atoms again at its volume, to 0.003 eV/Å, and found its force constants by perturbation theory, at 500 eV and Γ. They were interpolated to 4×4×4 wavevectors, with the long-ranged forces of the Born charges. A mode's diffusivity sums its couplings to the others by the heat flux, and we gave that sum's delta function a Gaussian's standard deviation of 0.94 meV, which is four spacings of the lower half of the modes. The modes have Bose–Einstein statistics, and the structure is frozen at every temperature. Anharmonicity, the long free paths of sound waves, any electrons' heat and a film's interfaces are left out.", "known_error": "It usually reads low, and it failed its check on films. For about 55 bulk oxide glasses at room temperature, it gave a median 0.8 of the measured value, and 0.65 to 1.1 for eight in ten. About a quarter of those were measured as diffusivities, which we multiplied by our own heat capacities. For 19 oxide and nitride films the median was 0.8 too, but that range was 0.5 to 1.6, and it predicted the changes between one laboratory's films no better than assuming none. In–Zn and In–Ga–Zn oxides read 0.45 to 0.75, and no oxide of Hf or Zr could be checked. Other temperatures are nearly unchecked, and the cold values can be much lower still, as Si₃N₄'s was at 100 K.", "at_300_k_w_per_m_k": 0.697, "along_x_y_and_z_at_300_k_w_per_m_k": [0.687, 0.721, 0.684], "by_temperature_w_per_m_k": {"100 K": 0.389, "150 K": 0.51, "200 K": 0.595, "250 K": 0.655, "300 K": 0.697, "400 K": 0.75, "500 K": 0.78, "600 K": 0.798}}, "dielectric_response": {"method": "Perturbation theory in r²SCAN+rVV10 by our DFT code, on a shifted 2×2×2 mesh, with the ions' part from the harmonic modes at Γ. One soft mode can dominate that part in a cell.", "known_error": "These weren't themselves checked against measurements. In 356 oxide cells both constants were a median 2% above those of a method in VASP, whose static constant erred by about 25% against measured oxides. That one was 1.6 to 1.8 times too high for five of nine films with much La or Zr, and only 0.4 to 0.6 of the four highest measured constants, those of Nb₂O₅, SrTa₂O₆, LaLuO₃ and a bismuth borate.", "electronic_dielectric_constant": 4.37, "static_dielectric_constant": 23.7, "mean_born_charges_e": {"La": 4.39, "Nb": 5.44, "O": -2.46}}, "run_times": ["r²SCAN+rVV10 relaxation, perturbation theory with a field and Allen–Feldman sums in our DFT code (102 atoms): 663 s on 16 vCPUs (AMD EPYC)."]}